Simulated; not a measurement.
{"formula": "Na2Mn2TiS6", "space_group": "C2/m", "property": "refractive index and optical absorption", "method": {"name": "r²SCAN by independent particles, moved to HSE06's gap, without excitons, local fields, phonons or spin–orbit coupling", "program": "dft", "known_error": "We have no test on magnets, and in our tests on 54 other crystals with direct gaps over 1.2 eV, it missed the refractive index measured below the gap by 3% on average."}, "notes": ["In a magnet one shift for all transitions is crude, and those within an ion's own shell, which colour many such crystals, are missing. Its magnetic order, with its orbitals, has less symmetry than the given structure, and so adds to any difference between polarisations. Domains, or warmth, would average that part out.", "The onsets share the error of HSE06's gap. In our tests on 44 magnetic insulators of 3d metals, HSE06 missed the measured gap, mostly an edge of absorption, by 0.7 eV on average, and was usually too wide.", "The remaining notes are on the crystal's structure and ground state.", "r²SCAN can choose the wrong magnetic order, or give one to a crystal that really has none."], "caution": "The crystal's structure or ground state is in some doubt; see the notes after the results.", "values": {"refractive_index_at_long_wavelengths": 2.96, "electronic_permittivity": 8.76, "refractive_index_at_589_nm": 3.01, "refractive_index_at_589_nm_by_polarisation": {"at 25° from a": 2.4, "at 43° from c": 2.85, "at 12° from b": 3.72}, "birefringence_at_long_wavelengths": 0.943, "birefringence_at_589_nm": 1.32, "abbe_number": null, "onset_of_direct_absorption_at_1_per_μm_eV": 1.48, "onset_above_band_gap_eV": 0.15, "onset_of_direct_absorption_at_10_per_μm_eV": 1.5, "direct_absorption_at_589_nm_per_μm": 22, "efficiency_of_an_ideal_solar_cell_0.5_μm_thick_by_direct_absorption_percent": 28.2}, "structure": {"cell": {"a": 6.378, "b": 10.301, "c": 7.093, "beta": 109.33}, "sites": [["Na", "4g", 0, 0.1697, 0], ["Mn", "4h", 0, 0.332, 0.5], ["Ti", "2c", 0, 0, 0.5], ["S", "4i", 0.2714, 0, 0.3077], ["S", "8j", 0.2169, 0.1682, 0.7082]], "relaxed_in": "r²SCAN", "starting_structure": "a calculated one from the Alexandria database"}, "ground_state": {"method": "r²SCAN", "program": "dft", "energy_above_hull_meV_per_atom": 1, "magnetic_order": "antiferromagnetic"}, "notes_on_the_results": {"notes": ["Every transition is moved up by 0.71 eV, which makes the least direct gap 1.48 eV, as in HSE06. The band gap in HSE06 is 1.33 eV, and without phonons nothing is absorbed between the two.", "The transition across r²SCAN's least direct gap is weak: its Kane energy 2|p|²/m is 0.28 eV, as a mean over polarisations. The first transition at that point whose mean Kane energy is 1 eV or more lies 1.84 eV higher. But absorption is strong just above that gap, so the transition across the least direct gap doesn't describe the edge.", "Some polarisation reaches 1 per μm at 1.48 eV, and at 1.64 eV all of them do, a spread of 0.16 eV. The first polarisation lies at 19° from b and the last nearly perpendicular to the ab plane, 87° apart.", "Up to 8 eV, the mean ε₂, smoothed by 0.1 eV, has peaks of 6.8 at 2.0 eV, 6.7 at 3.2 eV and 7.9 at 4.8 eV.", "Light of 589 nm lies above the direct gap, so the index there is the real part of a complex one, which we haven't tested and which can change fast with the wavelength. The mean index doesn't rise from 656 nm to 486, where it is 3.40 and 2.78, so it has no Abbe number.", "Sunlight (AM1.5G) offers 35.2 mA/cm² above the band gap of 1.33 eV, of which a film 500 nm thick on a mirror, with no reflection at its front, absorbs 29.7 by direct transitions. With only the radiative loss of a perfect absorber with that gap, a film's efficiency would be 28.2%.", "The remaining notes are on the crystal's structure and ground state.", "Without a U, the gap in r²SCAN of a compound with moments on an open d shell can be several times too narrow."]}, "run_times": {"this_property": ["HSE06 single point with band energies (22 atoms, 18 k-points, bands at 15 k-points, spin-polarised): 1.7 min on 16 vCPUs (Intel Xeon).", "r²SCAN single point with independent-particle optics (22 atoms, 90 k-points, 211 bands, k·p interpolation between the k-points, spin-polarised): 2.5 min on 16 vCPUs (Intel Xeon).", "r²SCAN single point with independent-particle optics (22 atoms, 90 k-points, 1 k-point for the optics, 61 empty bands, spin-polarised): 1.8 min on 16 vCPUs (Intel Xeon).", "Together these used 96 vCPU-minutes."]}}